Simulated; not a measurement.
{"formula": "Rh2Al", "space_group": "Cmcm", "property": "electric field gradients and quadrupole couplings", "method": {"name": "r²SCAN", "program": "dft", "known_error": "In our tests on 74 crystals, 83 quadrupole couplings of various elements lay typically 10% from the measured ones, and within 25% four times in five, though small ones can be far off."}, "notes": ["The gradients are for atoms at rest. Vzz is the tensor's principal value of largest size. A coupling is the size of eQVzz/h, for the isotope's tabulated quadrupole moment Q (Stone, IAEA, INDC(NDS)-0833, 2021). A site's number counts its element's sites in the structure's order."], "caution": "Some of these results are doubtful; see the notes after them.", "structure": {"cell": {"a": 2.902, "b": 13.033, "c": 4.283}, "sites": [["Rh", "4c", 0, 0.0832, 0.25], ["Rh", "4c", 0, 0.7717, 0.25], ["Al", "4c", 0, 0.4255, 0.25]], "relaxed_in": "r²SCAN", "starting_structure": "a calculated one from the Alexandria database"}, "values": {"sites": {"Rh1": {"Vzz_1e21_V_per_m2": -4.41, "asymmetry": 0.04}, "Rh2": {"Vzz_1e21_V_per_m2": -1.87, "asymmetry": 0.48}, "Al": {"Vzz_1e21_V_per_m2": -0.93, "asymmetry": 0.88, "Vzz_axis": "along b", "isotope": "27Al", "quadrupole_coupling_size_MHz": 3.31, "highest_NQR_line_MHz": 0.892}}}, "ground_state": {"method": "r²SCAN", "program": "dft", "energy_above_hull_meV_per_atom": 78, "magnetic_order": "none"}, "notes_on_the_results": {"notes": ["By Löwdin's projections, Al's p orbital along the axis of Vzz holds 0.77 electrons, and the two across it 0.72 each on average. These counts move charge from anions to cations, so they compare only between sites with like neighbours, and to about 0.03 electron. In our tests an imbalance of under 0.2 electron followed the gradient poorly.", "At Rh1 and Rh2, a coarser mesh of k-points may change the gradient by up to a quarter, or by 0.04 × 10²¹ V/m² where it is small.", "Where the asymmetry is near 1, Vzz's sign and axis say little.", "The remaining notes are on the crystal's structure and ground state.", "Another structure of this formula, one from OQMD in space group Pnma, lies 16 meV per atom below the crystal."]}, "run_times": {"this_property": ["r²SCAN single point with electric field gradients (6 atoms, 4,900 k-points): 15 s on 16 vCPUs (Intel Xeon).", "r²SCAN single point with electric field gradients (6 atoms, 2,304 k-points): 29 s on 4 vCPUs (AMD EPYC).", "r²SCAN single point (6 atoms, 1,120 k-points): 28 s on 4 vCPUs (AMD EPYC).", "Together these used 7.8 vCPU-minutes."]}}